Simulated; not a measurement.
{"formula": "ZrSiO4", "space_group": "I4_1/amd", "property": "the thermal expansion, the Grüneisen parameter, and the volume and bulk modulus when warm", "method": {"name": "quasi-harmonic phonons, starting from the crystal as relaxed in r²SCAN", "program": "The DFT code; the learned potential PET-OMAD; the learned potential PET-MAD; the learned potential PET-OMat", "settings": {"functional": "r2SCAN", "axes": false}, "run_in": "r²SCAN", "by_quantity": ["bulk modulus: r²SCAN, Reuss's bound at 300 K", "Grüneisen parameter: r²SCAN, quasi-harmonic to first order, at 300 K", "heat capacity: r²SCAN, quasi-harmonic to first order, at constant pressure, with the electrons' part, if any, at 300 K", "linear thermal expansion: r²SCAN, quasi-harmonic to first order, at 300 K; a mean over directions", "mean linear thermal expansion: r²SCAN, quasi-harmonic to first order; a mean over directions"], "in_general": "Phonons at a few wavevectors are calculated with the crystal pulled and pushed, after relaxing it in the chosen functional. Grüneisen's relation gives the expansion, at the volume of 0 K. Further anharmonicity and magnetic disorder are left out. For 50 simple crystals at 300 K, PBEsol and r²SCAN were typically 5–10% off measurement, and one time in ten a quarter off (Adachi, 2009; Corruccini and Gniewek, 1961; others). The DFT code gives the forces and stresses. Our own scripts take the compliance and the phonons by finite differences, and sum over the modes. Learned potentials, on structures that they relaxed, usually guide the choice of wavevectors and swelling.", "caveats": ["Learned potentials only chose its wavevectors and screened its stability.", "This first-order formula was chosen here over the full quasi-harmonic one because it matched measured expansions better, and this crystal may have been among those compared."]}, "caution": "Some of these results are doubtful; see the notes after them.", "structure": {"origin_choice": 2, "cell": {"a": 6.624, "c": 5.988}, "sites": [["Zr", "4a", 0, 0.75, 0.125], ["Si", "4b", 0, 0.25, 0.375], ["O", "16h", 0, 0.066, 0.1959]], "relaxed_in": "r²SCAN", "starting_structure": "a measured one from the Crystallography Open Database"}, "values": {"mean_linear_thermal_expansion_at_300_K_by_r²SCAN_in_10⁻⁶/K": 2.9, "mean_linear_thermal_expansion_from_300_to_1000_K_by_r²SCAN_in_10⁻⁶/K": 4.0, "mean_Grüneisen_parameter_at_300_K_by_r²SCAN": 0.74, "thermal_pressure_coefficient_at_300_K_by_r²SCAN_in_MPa/K": 1.86, "Reuss_bulk_modulus_at_300_K_by_r²SCAN_in_GPa": "216.5 (and 223.4 at 0 K without vibrations)", "heat_capacity_at_constant_pressure_at_300_K_by_r²SCAN_in_J/(K·mol_of_atoms)": 16.7, "volume_at_300_K_with_vibrations_by_r²SCAN_in_Å³_per_atom": "11.02 (and 10.95 without them)", "mean_linear_thermal_expansion_at_300_K_in_the_full_quasi-harmonic_approximation_by_r²SCAN_in_10⁻⁶/K": 2.9, "share_of_the_positive_part_of_the_expansion_at_300_K_that_modes_with_a_negative_Grüneisen_parameter_cancel_by_r²SCAN_in_%": 15}, "notes_on_the_results": {"notes": ["Thermal expansion, quasi-harmonic to first order, in the DFT code with r²SCAN. The phonons are frozen waves at 3 special wavevectors, in supercells of up to 48 atoms, with the crystal pulled and pushed by up to 0.8%. As a check, a set that samples the zone more coarsely (2 special wavevectors, in supercells of up to 24 atoms) gives a mean coefficient of 3.0 × 10⁻⁶/K and a mean Grüneisen parameter of 0.79. Both sets were chosen by the learned potentials PET-OMAD and PET-MAD, which give 2.9 and 3.2 × 10⁻⁶/K for the mean coefficient, on structures that the potentials relaxed and DFT didn't.", "At 300 K the mean linear coefficient is 2.9 × 10⁻⁶/K. The mean coefficient is 0.7 at 100 K, 2.0 at 200 K, 3.4 at 400 K, 3.8 at 500 K, 4.2 at 700 K, 4.5 at 1000 K and 4.6 at 1300 K, and averages 4.0 from 300 to 1000 K. The modes and the stiffness are kept as at 0 K, so a real crystal's coefficient usually rises further when hot.", "At 300 K the coefficient is the mean Grüneisen parameter, 0.74, times the heat capacity, 2.51 J/(K cm³), over three times the bulk modulus, 217.7 GPa by Reuss's bound, all at the volume that zero-point motion gives at 0 K. The first two multiply to the thermal pressure coefficient, by which the pressure rises at fixed volume: 1.86 MPa/K. The full quasi-harmonic approximation, which lets the crystal soften as it swells and here, as a simplification, takes each frequency as a straight line in the strain, gives 2.9 × 10⁻⁶/K, and in insulators tends to overshoot.", "The lowest third of the modes, at 209 cm⁻¹ on average and with 52% of their kinetic energy on O, have a Grüneisen parameter of 0.37, and add 0.7 × 10⁻⁶/K to the mean coefficient. For the middle third (389 cm⁻¹, 75% on O) those are 1.12 and 1.6, and for the highest (826 cm⁻¹, 73% on O) 0.91 and 0.6. In the coarser set of wavevectors the parameters differ from these by up to 0.11, and the frequencies by up to 2%. Modes with a negative Grüneisen parameter cancel 15% of what the rest adds. In the coarser set that share is 10%.", "Zero-point motion changes the static crystal's volume by +0.57%, and warming to 300 K by a further +0.12%, which makes 11.02 Å³ per atom. That takes the bulk modulus from the static crystal's 223.4 GPa to 216.5. The heat capacity at 300 K is 16.6 J/(K·mol of atoms) at constant volume, and 16.7 at constant pressure.", "The calculated modes' frequencies follow, in cm⁻¹ at the volume of 0 K, with each one's Grüneisen parameter under an even pressure in brackets. At q = (1/2, 0, 0), which stands for 50.0% of the zone: 74 (−0.81), 116 (0.83), 180 (−1.34), 187 (1.25), 197 (2.23), 216 (1.41), 221 (−0.15), 234 (0.17), 239 (−0.49), 248 (−0.74), 271 (2.23), 283 (−0.54), 309 (0.23), 311 (1.88), 333 (1.64), 339 (2.76), 346 (1.77), 360 (1.31), 366 (1.56), 374 (0.56), 424 (0.04), 483 (0.23), 488 (0.74), 517 (0.35), 545 (0.73), 550 (0.38), 613 (0.81), 633 (0.79), 860 (1.39), 910 (1.32), 922 (1.22), 931 (1.25), 944 (1.21), 970 (1.22), 1007 (1.24), 1040 (1.22). At q = (0, 0, 1/2), which stands for 25.0% of the zone: 2 × 119 (0.42), 2 × 163 (0.27), 177 (−2.73), 2 × 204 (−0.41), 219 (1.48), 237 (1.08), 270 (−0.56), 283 (−0.58), 2 × 293 (1.67), 2 × 333 (3.25), 340 (0.91), 373 (0.15), 376 (0.70), 2 × 378 (1.34), 463 (0.78), 2 × 465 (0.27), 512 (0.88), 2 × 516 (0.32), 630 (0.75), 670 (0.74), 2 × 869 (1.35), 2 × 914 (1.26), 937 (1.23), 946 (1.21), 983 (1.31), 1103 (1.08). At q = (1/2, 1/2, 1/2), which stands for 25.0% of the zone: 2 × 168 (1.19), 2 × 188 (0.74), 2 × 203 (−0.55), 2 × 207 (1.72), 2 × 281 (0.52), 2 × 283 (0.92), 2 × 318 (2.25), 2 × 320 (0.08), 2 × 354 (0.89), 2 × 372 (1.31), 2 × 469 (0.11), 2 × 494 (0.82), 2 × 515 (0.22), 2 × 651 (0.88), 2 × 884 (1.37), 2 × 938 (1.37), 2 × 941 (1.21), 2 × 1027 (1.13). Here q is in the reciprocal axes of the conventional cell.", "In DFT the crystal is stable at the wavevectors that were calculated, near the volume that zero-point motion gives it, and hasn't been tested elsewhere. It is stable throughout the zone in the learned potentials PET-OMAD, PET-MAD and PET-OMat, on structures that the potentials relaxed and DFT didn't. Left out are defects, melting and other changes of phase, and any anharmonicity beyond the modes' shift with strain."]}, "run_times": {"this_calculation": ["The learned potential PET-OMAD, relaxation, and quasi-harmonic phonons in supercells (12-atom unit cell): 52 s on 4 vCPUs (AMD EPYC).", "The learned potential PET-MAD, relaxation, and quasi-harmonic phonons in supercells (12-atom unit cell): 80 s on 4 vCPUs (AMD EPYC).", "The learned potential PET-OMat, relaxation, and quasi-harmonic phonons in supercells (12-atom unit cell): 51 s on 4 vCPUs (AMD EPYC).", "r²SCAN single point, 28 runs: from 5 s (12 atoms, 192 k-points) to 23 s (24 atoms, 36 k-points) on 4 vCPUs, summing to 7.5 min.", "r²SCAN single point, 24 runs (48 atoms): from 14 s (16 k-points) to 42 s (3×3×3 k-mesh) on 16 vCPUs, summing to 8.0 min.", "Together these used 2.8 vCPU-hours."]}}